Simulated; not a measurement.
{"formula": "SnS", "space_group": "Cmcm", "property": "effective masses", "method": {"name": "r²SCAN+rVV10 without spin–orbit coupling or phonons, as the bare bands' conductivity masses, averaged over each edge's carriers at 300 K", "program": "The DFT code and BoltzTraP2 26.3.1", "known_error": "In our tests against HSE06 with spin–orbit coupling, r²SCAN's mean masses were 8% off for the electrons of 12 semiconductors and 13% off for the holes of nine, which were mostly too light."}, "notes": ["The layers lie in the ac plane.", "A carrier's mass is the harmonic mean over directions.", "The distance to the next band is the least at one k-point, among the states within 0.1 eV of the edge.", "Coordinates of k are in the reciprocal axes of the conventional cell."], "caution": "The crystal's structure or ground state is in some doubt; see the notes after the results.", "structure": {"cell": {"a": 3.718, "b": 11.406, "c": 5.657}, "sites": [["Sn", "4c", 0, 0.1469, 0.25], ["S", "4c", 0, 0.8035, 0.25]], "relaxed_in": "r²SCAN+rVV10", "starting_structure": "a calculated one from the Materials Project"}, "values": {"electron_mass_mₑ": 0.44, "electron_masses_by_direction_mₑ": {"along a": 0.35, "along b": 0.35, "along c": 0.88}, "electron_mass_within_layers_mₑ": 0.5, "electron_density_of_states_mass_mₑ": 0.75, "effective_density_of_conduction_states_at_300_K_per_cm3": 1.6e+19, "conduction_bottom_at": "near k = (0.38, 0, 0)", "distance_to_the_next_conduction_band_eV": 2.15, "hole_mass_mₑ": 1.4, "hole_masses_by_direction_mₑ": {"along b": 0.89, "along c": 1.3, "along a": 4.3}, "hole_mass_within_layers_mₑ": 2.0, "hole_density_of_states_mass_mₑ": 2.6, "effective_density_of_valence_states_at_300_K_per_cm3": 1.1e+20, "valence_top_at": "near k = (0.11, 1, 0)", "distance_to_the_next_valence_band_eV": 1.07}, "measured": ["Measured on SnS (Pnma): electron mass 0.45 m_e (density-of-states, approximate).", "Measured on SnS (orthorhombic, Pnma): electron mass 0.45 m_e (density-of-states).", "Measured on SnS (orthorhombic, Pnma): hole mass 0.95 m_e (density-of-states).", "Measured on SnS (orthorhombic, Pnma): hole mass 0.2 m_e (single crystal, in the basal plane, infrared free-carrier reflection)."], "ground_state": {"method": "r²SCAN+rVV10", "program": "dft", "energy_above_hull_meV_per_atom": 111, "magnetic_order": "none"}, "notes_on_the_results": {"notes": ["The remaining notes are on the crystal's structure and ground state.", "The crystal lies 111 meV per atom above another structure of this formula, a measured one (COD 8104281) in space group Pnma.", "At its size, the gap in r²SCAN+rVV10 is typically 20 to 40% too narrow, by our tests, and can be under half the real one."]}, "run_times": {"this_property": ["r²SCAN+rVV10 single point with band energies, 4 runs (4 atoms, 192 k-points): from 6 s (bands at 88 k-points) to 12 s (bands at 285 k-points) on 4 vCPUs (AMD EPYC), summing to 34 s.", "r²SCAN+rVV10 single point with band energies, 2 runs (4 atoms, 192 k-points, bands at 320 k-points): 5 s each on 16 vCPUs (AMD EPYC).", "BoltzTraP2, band interpolation and Boltzmann transport (4 atoms, 2 bands, 689 irreducible k-points): 29 s on 4 vCPUs (AMD EPYC).", "Together these used 6.9 vCPU-minutes."]}}